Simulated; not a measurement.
{"formula": "HfZrBi4", "space_group": "I422", "property": "plasma frequency and Fermi velocity", "method": {"name": "r²SCAN+rVV10", "program": "The DFT code and BoltzTraP2 26.3.1", "known_error": "In our tests on 28 metals, its plasma frequencies missed the measured ones by 13% in the median and were mostly too high, most of all in the magnets Fe and FeSn, at 1.7 and 2.6 times the measured."}, "notes": ["BoltzTraP2 interpolated the bands from 834 irreducible k-points. The sums over the Fermi surface are at 300 K, without spin–orbit coupling. The plasma frequency is Drude's, unscreened. All electrons are taken to have one mean free path λ, which isn't calculated. Correlations that make electrons heavier are left out."], "values": {"plasma_frequency_eV": 2.18, "rms_fermi_velocity_1e5_m_per_s": 4.64, "resistivity_times_mean_free_path_1e-16_ohm_m2": 52.1, "lowest_plasma_frequency_eV": 1.97, "highest_plasma_frequency_eV": 2.56, "resistivity_times_mean_free_path_along_best_axis_1e-16_ohm_m2": 39.1, "resistivity_times_mean_free_path_along_worst_axis_1e-16_ohm_m2": 62.4}, "structure": {"cell": {"a": 7.096, "c": 6.217}, "sites": [["Hf", "2a", 0, 0, 0], ["Zr", "2b", 0, 0, 0.5], ["Bi", "8j", 0.152, 0.652, 0.25]], "relaxed_in": "r²SCAN+rVV10", "starting_structure": "a calculated one from the Open Quantum Materials Database"}, "ground_state": {"method": "r²SCAN+rVV10", "program": "dft", "energy_above_hull_meV_per_atom": 3, "magnetic_order": "none"}, "notes_on_the_results": {"notes": ["The plasma frequency is 1.97 eV in the ab plane and 2.56 along c, with a root mean square of 2.18. On their own k-mesh, these sums have 0.22 states per eV and atom at the Fermi level.", "The resistivity times λ is 62.4 × 10⁻¹⁶ Ω m² in the ab plane and 39.1 along c, with a harmonic mean of 52.1.", "The remaining notes are on the crystal's structure and ground state.", "Spin–orbit coupling takes the ground state's density of states at the Fermi level from 0.23 to 0.41 per eV per atom."]}, "run_times": {"this_property": ["r²SCAN+rVV10 single point with band energies, 2 runs (6 atoms, 7×7×7 k-mesh): 18 s (bands at 59 k-points) and 25 s (bands at 126 k-points) on 4 vCPUs (AMD EPYC).", "r²SCAN+rVV10 single point with band energies, 5 runs (6 atoms, 7×7×7 k-mesh): from 13 s (bands at 349 k-points) to 21 s (bands at 834 k-points) on 16 vCPUs (AMD EPYC), summing to 92 s.", "BoltzTraP2, band interpolation and Boltzmann transport, 4 runs (6 atoms, 5 bands): from 5 s (59 irreducible k-points) to 7 s (126 irreducible k-points) on 4 vCPUs (AMD EPYC), summing to 23 s.", "Together these used 29 vCPU-minutes."]}}